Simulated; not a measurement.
{"formula": "NaSrAs", "space_group": "P-62m", "property": "Pockels effect", "method": {"name": "r²SCAN perturbation theory for χ⁽²⁾, the Raman tensors and the Born charges, and r²SCAN+rVV10 finite displacements for the vibrations at Γ, in a clamped cell at 0 K and at low optical frequency", "program": "The DFT code, with our own scripts for combining those by Veithen, Gonze and Ghosez's formula", "known_error": "In our tests on three crystals whose gaps in r²SCAN are under 1.5 eV, CdSe's r was 0.9 times the measured one, GaAs's 1.4 times, and CuCl's had the wrong sign."}, "notes": ["r is in Voigt's notation, with x along a and z along c. Symmetry gives the entries that aren't listed, and all change sign in the inverted crystal.", "Each largest value is over all polarisations of the light and directions of the field. The field's sense, which isn't given, is the one that makes r positive, and its parts' signs follow that.", "A field E changes the refractive index n by −n³rE/2.", "The remaining notes are on the crystal's structure and ground state.", "The gap in r²SCAN+rVV10 is typically 20 to 30% too narrow, by our tests."], "structure": {"cell": {"a": 7.79, "c": 4.57}, "sites": [["Na", "3f", 0.2416, 0, 0], ["Sr", "3g", 0.5842, 0, 0.5], ["As", "1b", 0, 0, 0.5], ["As", "2c", "1/3", "2/3", 0]], "relaxed_in": "r²SCAN+rVV10", "starting_structure": "a measured one from the Crystallography Open Database"}, "values": {"largest_r_pm_per_V": 2.27, "largest_n3r_pm_per_V": 44.6, "largest_n3r_over_the_permittivity_along_the_field_pm_per_V": 2.92, "of_the_largest_r": {"light_polarised": "along a", "field": "along a", "electrons_part_pm_per_V": 1.39, "ions_part_pm_per_V": 0.87, "clamped_permittivity_along_the_field": 15.3, "vibrations_that_give_most": [{"frequency_cm-1": 177, "part_pm_per_V": 0.69, "kinetic_energy": "79% on Na and 12% on As"}, {"frequency_cm-1": 117, "part_pm_per_V": -0.64, "kinetic_energy": "65% on Sr and 33% on As"}, {"frequency_cm-1": 103, "part_pm_per_V": 0.48, "kinetic_energy": "66% on Sr, 24% on As and 10% on Na"}]}, "r_pm_per_V": {"r11": -2.27}, "electrons_parts_pm_per_V": {"r11": -1.39}, "ions_parts_pm_per_V": {"r11": -0.87}, "refractive_indices_for_light_polarised": {"across c": 2.701, "along c": 2.693}}, "ground_state": {"method": "r²SCAN+rVV10", "program": "dft", "energy_above_hull_meV_per_atom": 0, "magnetic_order": "none"}, "notes_on_the_results": {"notes": ["The electrons' response keeps r²SCAN's own gap, which is about 1.5 eV on its k-mesh, though a mesh can miss the band edges. The cell is clamped, as above its acoustic resonances, so the part that a piezoelectric strain adds is left out.", "The product n³r is largest for about the same light and field as r.", "The ratio of n³r to the clamped permittivity along the field is largest for about the same light and field as r."]}, "run_times": {"this_property": ["r²SCAN DFPT Raman tensors and χ⁽²⁾ with their ground state (9 atoms, 45 k-points, 588-point k-mesh for the density and further k-points of its own for the field's response): 3.5 min on 16 vCPUs (AMD EPYC).", "r²SCAN+rVV10 finite-difference Γ-point phonons with their ground state (9 atoms, 112 k-points): 56 s on 16 vCPUs (AMD EPYC).", "r²SCAN DFPT permittivity and Born charges with their ground state (9 atoms, 112 k-points, 360-point k-mesh for the density and further k-points of its own for the field's response): 48 s on 16 vCPUs (AMD EPYC).", "Together these used 84 vCPU-minutes."]}}